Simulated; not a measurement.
{"material": "amorphous Si₁₀Ge₆S₈₄", "family": "chalcogenide glasses", "design": {"Ge": 6, "As": 0, "Sb": 0, "Si": 10, "Ga": 0, "chalcogens": {"S": 100}}, "nominal_atomic_percent": {"Si": 10, "Ge": 6, "S": 84.0}, "method": "A learned potential (a NEP fitted to r²SCAN-D3) cooled 16 melts of about 400 atoms from 1400 K at 0.5 K/ps in LAMMPS. The melts were cooled under 0.1 GPa, which was then released. The densities and neighbours are the potential's, at 300 K, over the 16 that stayed amorphous. The mean coordination counts an atom's neighbours, which lie within 1.18 times the sum of the covalent radii. The neighbours are counted in the same way. The rest are means over small cells, which the potential quenched faster. r²SCAN-D3 in the DFT code relaxed the atoms without spin, in a cell whose volume the potential had set, and HSE06 was run on the result. A gap lies between a cell's highest filled and lowest empty levels at Γ. The gap without tail states leaves about four orbitals per hundred atoms out of each band. The formation energy is from the elements' crystals, with no correction. The quench is many orders of magnitude faster than any real melt's, and the glass has no hydrogen or pores, so a deposited film may be denser or lighter. This composition may crystallise or unmix when it is really melted. In tests r²SCAN-D3 lowered the potential's resting cells by 20 to 75 meV/atom, so the potential's structures are approximate.", "check_against_measurements": {"summary": "This method's density was compared with 44 bulk chalcogenide glasses. It was 5% low on average and 12% low at worst, and a change between any two was off by 4.4% (root mean square). Between like glasses of one series it did no better than keeping the volume of an atom constant. The error follows the composition, for a reason that is unchecked. Ge–As–Se glasses with at most 25% Ge and at least 60% Se were 6 to 10% too light and GeS₂ 12%, while selenides with 33 to 40% Ge were within 2%, glasses with Ga within about 3%, and tellurides 0 to 5% too light. The number density is the same quantity over the known mean mass, so it has the same errors. No deposited film was compared, and nor was any gap, formation energy or coordination number.", "properties": {"density": {"bar": "met", "least_change_taken_as_resolved": "13%"}, "number density": {"bar": "met", "least_change_taken_as_resolved": "13%"}}}, "density_g_per_cm3": {"mean": 1.948, "standard_error": 0.005}, "atoms_per_nm3": {"mean": 34.414, "standard_error": 0.093}, "mean_coordination": {"mean": 2.327, "standard_error": 0.001}, "formation_energy_ev_per_atom": {"mean": -0.201, "standard_error": 0.006}, "r2scan_gap_ev": {"mean": 1.836, "standard_error": 0.331}, "r2scan_gap_without_tail_states_ev": {"mean": 2.57, "standard_error": 0.043}, "hse06_gap_ev": {"mean": 2.513, "standard_error": 0.432}, "hse06_gap_without_tail_states_ev": {"mean": 3.357, "standard_error": 0.048}, "each_glass_density_g_per_cm3": [1.891, 1.958, 1.951, 1.973, 1.967, 1.94, 1.95, 1.969, 1.917, 1.943, 1.965, 1.938, 1.965, 1.95, 1.954, 1.945], "neighbours": {"Ge": {"Ge": {"number": 0.016, "distance_angstrom": 2.815}, "Si": {"number": 0.016, "distance_angstrom": 2.702}, "S": {"number": 4.005, "distance_angstrom": 2.243}}, "Si": {"Ge": {"number": 0.009, "distance_angstrom": 2.702}, "Si": {"number": 0.041, "distance_angstrom": 2.594}, "S": {"number": 4.0, "distance_angstrom": 2.138}}, "S": {"Ge": {"number": 0.286, "distance_angstrom": 2.243}, "Si": {"number": 0.476, "distance_angstrom": 2.138}, "S": {"number": 1.237, "distance_angstrom": 2.064}}}, "small_cells": {"asked": 6, "relaxed": 6, "with_hse06": 6, "whose_relaxation_ended_early": 0, "with_crystalline_order": 0}, "run_times": ["a learned potential's quench at 0.5 K/ps in LAMMPS, 4 melts to a run, 4 runs (400 atoms): 6,752 to 7,131 s each on 4 vCPUs (AMD EPYC).", "a learned potential's quench of 6 small cells in LAMMPS (80 atoms): 344 s on 4 vCPUs (AMD EPYC).", "r²SCAN-D3 relaxation, 6 runs (78 to 81 atoms): 97 to 330 s each on 16 vCPUs (AMD EPYC, Intel Xeon).", "r²SCAN-D3 single point, 6 runs (78 to 81 atoms): 6 to 10 s each on 16 vCPUs (AMD EPYC, Intel Xeon).", "HSE06 single point, 6 runs (78 to 81 atoms): 15 to 44 s each on 16 vCPUs (AMD EPYC, Intel Xeon)."]}